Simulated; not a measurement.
{"formula": "C9H10ClN3O", "space_group": "P-1", "property": "effective masses", "method": {"name": "r²SCAN+rVV10 without spin–orbit coupling or phonons, as the bare bands' conductivity masses, averaged over each edge's carriers at 300 K", "program": "The DFT code and BoltzTraP2 26.3.1"}, "notes": ["A carrier's mass is the harmonic mean over directions.", "The distance to the next band is the least at one k-point, among the states within 0.1 eV of the edge.", "Values are capped at 50 mₑ. A heavier mass is only rough, and the interpolation's noise can make it far too light.", "Coordinates of k are in the reciprocal axes of the conventional cell.", "The remaining notes are on the crystal's structure and ground state.", "In a crystal of molecules, the gap in r²SCAN+rVV10 was typically 35 to 45% narrower than by G₀W₀ in our tests."], "values": {"electron_mass_mₑ": 5.1, "electron_masses_by_direction_mₑ": {"at 12° from [110]": 2.5, "at 23° from [1−10]": 5.1, "normal to the ab plane": "over 50"}, "electron_density_of_states_mass_mₑ": 7.4, "effective_density_of_conduction_states_at_300_K_per_cm3": 5.1e+20, "conduction_bottom_at": "near k = (0.14, 0.33, −0.02)", "distance_to_the_next_conduction_band_eV": 0.24, "hole_mass_mₑ": 7.1, "hole_masses_by_direction_mₑ": {"at 4° from a": 3.1, "at 14° from the normal to the ac plane": 15, "at 18° from the normal to the ab plane": 31}, "hole_density_of_states_mass_mₑ": 8.8, "effective_density_of_valence_states_at_300_K_per_cm3": 6.5e+20, "valence_top_at": "near k = (0.05, −0.06, 0.33)", "distance_to_the_next_valence_band_eV": 0.0}, "structure": {"cell": {"a": 5.893, "b": 7.185, "c": 10.733, "alpha": 83.54, "beta": 80.18, "gamma": 77.64}, "sites": [["C", "2i", 0.0331, 0.2817, 0.3848], ["C", "2i", 0.0577, 0.2074, 0.0364], ["C", "2i", 0.1594, 0.0114, 0.2388], ["C", "2i", 0.1264, 0.3119, 0.9253], ["C", "2i", 0.1773, 0.6765, 0.5082], ["C", "2i", 0.2184, 0.1342, 0.1195], ["C", "2i", 0.2195, 0.9289, 0.6155], ["C", "2i", 0.3567, 0.3396, 0.9033], ["C", "2i", 0.4421, 0.1736, 0.0868], ["H", "2i", 0.0346, 0.4005, 0.3115], ["H", "2i", 0.0053, 0.371, 0.859], ["H", "2i", 0.0815, 0.8959, 0.2177], ["H", "2i", 0.1207, 0.8159, 0.9437], ["H", "2i", 0.1213, 0.7142, 0.4151], ["H", "2i", 0.2019, 0.2506, 0.4201], ["H", "2i", 0.2638, 0.5259, 0.5136], ["H", "2i", 0.3225, 0.9484, 0.2768], ["H", "2i", 0.4623, 0.8361, 0.4631], ["H", "2i", 0.428, 0.8827, 0.8505], ["O", "2i", 0.2963, 0.0642, 0.6433], ["N", "2i", 0.007, 0.8856, 0.6656], ["N", "2i", 0.3329, 0.7979, 0.5313], ["N", "2i", 0.4875, 0.7252, 0.0199], ["Cl", "2i", 0.4491, 0.4714, 0.7641]], "relaxed_in": "r²SCAN+rVV10", "starting_structure": "a measured one from the Crystallography Open Database"}, "ground_state": {"method": "r²SCAN+rVV10", "program": "dft", "energy_above_hull_meV_per_atom": 235, "magnetic_order": "none"}, "notes_on_the_results": {"notes": ["Electrons, whose edge lies at a point near k = (0.14, 0.33, −0.02): 2.55 mₑ at 12° from [110], 5.12 at 23° from [1−10] and 240 normal to the ab plane, with a harmonic mean of 5.07. Their density-of-states mass, with all bands and valleys, is 7.42 mₑ. At the edge's own wavevector, the next band lies 0.61 eV higher. Among the states within 0.1 eV of the edge, that vertical distance falls to about 0.24 eV.", "The remaining notes are on the crystal's structure and ground state.", "Its volume ends 8% smaller than in the measured structure from which it began. The calculation leaves out thermal and zero-point expansion."], "on_the_method": {"known_error": "We have no test on crystals of molecules or on bands as narrow as its electrons' and holes', whose masses depend strongly on the functional, and whose real carriers often hop as small polarons."}}, "run_times": {"this_property": ["r²SCAN+rVV10 single point with band energies, 6 runs (48 atoms, 24 k-points): from 7 s (bands at 2 k-points) to 28 s (bands at 320 k-points) on 16 vCPUs (AMD EPYC), summing to 2.0 min.", "BoltzTraP2, band interpolation and Boltzmann transport (48 atoms, 4 bands, 529 irreducible k-points): 4 s on 4 vCPUs (AMD EPYC).", "Together these used 32 vCPU-minutes."]}}